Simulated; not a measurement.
{"what": "the C 1s XPS line at a defect", "defect": "C in place of Si (an antisite)", "place": "6.8 Å into the 4H-SiC from interface 2, 4H-SiC(11-20) under nitrided SiO₂", "stack": "nitrided SiO₂ on 4H-SiC(11-20)", "series": ["XPS lines: C on the Si site of 4H-SiC in a stack of nitrided SiO₂ on 4H-SiC(11-20), by its depth at interface 2, 4H-SiC(11-20) under nitrided SiO₂"], "model": "The clean cell has 251 atoms and is 10.7 × 10.1 Å in the plane. It repeats 15 Å of 4H-SiC and 12 Å of amorphous SiO₂, with no vacuum. In the plane the 4H-SiC has r²SCAN's lattice constant (a = 3.078 Å). The film is one small, fully bonded network of about 2.3 g/cm³, which stands in for the glass. Each face has seven Si–O and one C–Si bonds to the film, with six threefold N atoms in place of C. The cell is one of 48 networks that were annealed by switching bonds under a model of springs, with four H atoms on chosen sorts of site. The learned potential PET-MAD relaxed the lowest, and r²SCAN chose among eight for a low energy, a clean gap, a small field in the channel and a usual density. The cell was aged until 47 anneals and pushes with PET-MAD proposed nothing that r²SCAN put 0.01 eV lower. r²SCAN then relaxed its atoms and its period. A real interface has many local structures, and this is only one.", "method": "XPS binding energies by ΔSCF in VASP 6.6.1, with plane waves to 420 eV and PAW potentials, in the screened hybrid HSE06, the meta-GGA r²SCAN and the GGA PBEsol, each self-consistent. A binding energy is the total energy with one core electron taken from one atom, less the ground state's, with the atoms held. The valence electrons relax about the hole. The hole is spherical and has no spin, and the other core electrons are frozen, so there are no multiplets, spin–orbit splittings, satellites or widths. The structures were relaxed beforehand in our DFT code's HSE06. The runs have the one k-point (¼, ¼, ¼). The electron leaves the cell, and the hole's periodic images are removed by this study's own solution of Komsa and Pasquarello's model, with the layers' calculated optical permittivities. That leaves a lone hole at its nearest interface, with the thick layer on each side going on for ever, and with any layer of under 8.5 Å between them as it is. No layer has free carriers. The defect has the lowest form that a search found near its site, from starts that were built by rule or proposed by learned potentials. It's named as it was built, and its bonds show what it became. Only a few of the added and near atoms have a hole. Most near ones were picked for a bond to an added atom or for the largest change of their potential in our DFT code, so they aren't typical. Each charge has the spin that a search for lower electronic states found in our DFT code, and keeps it with the hole. Of the charges that stayed at the defect, those given are up to three that HSE06 has lowest as the Fermi level crosses the gap of 4H-SiC, with the one at its top, and the neutral one of a bare O vacancy. None under −4 was tried, and those over +4 only for some impurities and added protons. The defect's own images are removed by that model too, with static permittivities, and its cell is lined up with the clean stack at the far atoms. The PAW files are C, H, N, O and Si_GW. VASP's warning from BRMIX comes once, as a charged cell's run starts from neutral atoms' densities, and is harmless there. Where mixing didn't settle, a run went on by direct minimisation, and any error from FEXCP is that first try's.", "known_errors": "Against measurements, this study's HSE06 values (r²SCAN's at metals) were off on average by 0.32 eV (28.4%) in 55 shifts of atoms at interfaces or defects (with the right sign in 50 of the 51 of 0.3 eV or more), 0.33 eV (12.1%) in 16 shifts between layers (with the right sign in 16 of the 16 of 0.3 eV or more) and 0.42 eV (42% of a typical shift of 1 eV) in 38 lines counted from another element's or from a metal's Fermi level. Our marks are 25% with nine right signs in ten for each of the first two groups, and 0.5 eV for the third. By those, the first misses. Without GeO₂'s values, whose miss led us to change Ge's PAW file, the first group was 0.29 eV (26.6%) off, and the first misses. 49 more measured values have no calculated one. A measured peak's assignment to a bonding is itself often inferred, and some were measured on another shell, as Ga's and Ge's 3d. As a test of the frozen core, HSE06's shifts between gas molecules were set against all-electron ΔSCF in PySCF: C 1s was, on average over 6 shifts, 0.09 eV (2%) off, mostly too large. In r²SCAN, a cell of twice the area moved six shifts in three clean stacks by up to 0.04 eV (4% of a shift of 1 eV), and a 4 × 4 mesh of k-points by up to 0.01. A shift between two layers includes this model's interface dipole. Its error can only be judged from the band offsets, which have the functional's own error too. Over this study's defects the size checks average 0.02, 0.03 and 0.07 eV at charges 0, ±1 and ±2 (about 9, 3 and 6% of the initial-state changes), though far-reaching forms have none. At ±3 and ±4, where few have one, the correction for the defect's images averages 0.4 eV (25%). No higher charge has one, so those are the least sure. ", "conventions": "A shift is positive where the binding energy is higher, and counts from a layer's mean line in the clean stack: C 1s from that of the 4H-SiC. A mean line is that of the layer's regular inner atoms, with their mean initial state and the mean screening of up to three of them. A shift's initial-state part is that of the core's Kohn–Sham level in the ground state, and its final-state part is the rest, which comes from how the hole is screened. Each binding energy is calculated as a difference from the same line in a gas, and put on an absolute scale by the measured C 1s at 290.91 eV in CH₄ (as given in Huang, J. Chem. Theory Comput., 20, 7990, 2024). A shift uses no measured value. The valence edge of 4H-SiC is its bulk's, at the layer's middle in the clean stack, in each functional's own bands, and a crystal's includes spin–orbit coupling. Its distance from this cell's last filled level is our DFT code's, with r²SCAN's for PBEsol. A measurement from the Fermi level is higher by that level's height over the edge. An IAO charge is an atom's charge in our DFT code's intrinsic atomic orbitals, in HSE06, without the hole. Atoms keep their numbers in the clean stack. A depth counts from the plane that divides two layers, which an interface's own atoms can lie on either side of. Both interfaces are 4H-SiC(11-20) under nitrided SiO₂. Added atoms follow the last. A change is an atom's binding energy with the defect, less its own in the clean stack. Places in Å count from the defect's centre, with z across the layers. A size check is what a cell of twice the area, relaxed again, would add to a line's initial-state part, going by the potential at that atom in our DFT code's HSE06. The values don't include it.", "mean_lines_of_the_clean_stack": [{"line": "C 1s", "layer": "4H-SiC", "inner_atoms": 48, "of_which_a_hole_counts_in_the_mean": 1, "shift_eV": "the zero", "C 1s binding energy from the valence edge of 4H-SiC, eV": {"HSE06": 281.51, "r²SCAN": 281.8, "PBEsol": 282.26}, "standard_deviation_of_their_initial_state_shifts_in_PBEsol_eV": 0.06, "slope_of_the_layer's_initial_state_shifts_along_z_in_PBEsol_eV_per_nm": 0.0, "part of the line that is screening by the other layers, in the continuum model, eV": 0.04}], "the_same_atoms_in_the_clean_stack": [{"atom": "C82", "place": "6.8 Å into the 4H-SiC from interface 1", "bonds_angstrom": {"Si101": 1.876, "Si69": 1.876, "Si89": 1.882, "Si81": 1.895}, "iao_charge": -1.07, "C 1s shift, eV": {"HSE06": -0.06, "r²SCAN": -0.06, "PBEsol": -0.06}, "parts_of_PBEsol's_shift_eV": {"initial_state": -0.07, "final_state": 0.01}}, {"atom": "C50", "place": "5.3 Å into the 4H-SiC from interface 2", "bonds_angstrom": {"Si37": 1.875, "Si69": 1.878, "Si57": 1.885, "Si49": 1.897}, "iao_charge": -1.06, "C 1s shift, eV": {"HSE06": -0.01, "r²SCAN": -0.01, "PBEsol": -0.01}, "parts_of_PBEsol's_shift_eV": {"initial_state": -0.03, "final_state": 0.02}}], "with_the_defect": [{"charge": "0", "net_spin_moment_mu_B": 0, "Fermi levels at which our DFT code's HSE06 has it lowest of the charges that stayed at the defect, in eV over the valence edge of 4H-SiC where that layer comes nearest, in a gap of 3.13 eV": [0.0, 3.13], "place": "6.8 Å into the 4H-SiC from interface 2", "new_bonds_angstrom": {"C50–C252": 1.65, "C70–C252": 1.67, "C76–C252": 1.66, "C82–C252": 1.65}, "atoms_with_a_hole": [{"atom": "C252", "which": "added", "place": "6.8 Å into the 4H-SiC from interface 2", "bonds_angstrom": {"C82": 1.648, "C50": 1.65, "C76": 1.661, "C70": 1.671}, "iao_charge": 0.1, "C 1s shift, eV": {"HSE06": 3.42, "r²SCAN": 3.36, "PBEsol": 3.21}, "parts_of_PBEsol's_shift_eV": {"initial_state": 3.26, "final_state": -0.05}, "size_check_eV": 0.0}, {"atom": "C82", "which": "bonded to the added C", "place": "7.0 Å into the 4H-SiC from interface 1", "bonds_angstrom": {"C252": 1.648, "Si101": 1.915, "Si89": 1.932, "Si81": 1.943}, "iao_charge": -0.76, "C 1s shift, eV": {"HSE06": 0.63, "r²SCAN": 0.6, "PBEsol": 0.58}, "parts_of_PBEsol's_shift_eV": {"initial_state": 0.68, "final_state": -0.1}, "change_eV": {"HSE06": 0.69, "r²SCAN": 0.66, "PBEsol": 0.64}, "parts_of_PBEsol's_change_eV": {"initial_state": 0.75, "final_state": -0.11}, "size_check_eV": 0.0}, {"atom": "C50", "which": "bonded to the added C", "place": "5.5 Å into the 4H-SiC from interface 2", "bonds_angstrom": {"C252": 1.65, "Si37": 1.914, "Si57": 1.935, "Si49": 1.945}, "iao_charge": -0.76, "C 1s shift, eV": {"HSE06": 0.67, "r²SCAN": 0.64, "PBEsol": 0.62}, "parts_of_PBEsol's_shift_eV": {"initial_state": 0.72, "final_state": -0.1}, "change_eV": {"HSE06": 0.69, "r²SCAN": 0.65, "PBEsol": 0.64}, "parts_of_PBEsol's_change_eV": {"initial_state": 0.75, "final_state": -0.11}, "size_check_eV": -0.01}], "near_atoms_angstrom": {"C252": [0.0, 0.0, 0.0], "C82": [0.78, -0.55, 1.34], "C50": [0.78, -0.56, -1.34], "C76": [-1.57, -0.55, 0.0], "C70": [-0.01, 1.67, 0.0], "Si37": [-0.01, 0.01, -2.99], "Si101": [-0.01, 0.0, 2.99], "Si95": [-2.61, 0.01, 1.51], "Si63": [-2.61, 0.01, -1.51], "Si57": [2.63, 0.01, -1.48], "Si89": [2.62, 0.01, 1.5], "Si71": [1.75, 2.47, -0.01], "Si81": [0.85, -2.49, 1.49], "Si49": [0.85, -2.49, -1.49], "Si51": [-0.89, 2.47, -1.51], "Si83": [-0.89, 2.47, 1.52], "Si75": [-1.74, -2.49, -0.01]}, "PBEsol's initial-state changes of the near atoms' lines, with no hole, eV": {"C82 1s": 0.75, "C50 1s": 0.75, "C76 1s": 0.75, "C70 1s": 0.71, "Si37 2p": -0.02, "Si101 2p": -0.01, "Si95 2p": 0.0, "Si63 2p": 0.01, "Si57 2p": 0.02, "Si89 2p": 0.02, "Si71 2p": -0.01, "Si81 2p": 0.01, "Si49 2p": 0.01, "Si51 2p": -0.01, "Si83 2p": -0.01, "Si75 2p": 0.02}}], "agreement_of_the_functionals_on_the_changes": {"margin": 0.1, "all methods": {"on_each_atom's_sign": {"agree": 2, "disagree": 0}, "on_each_pair's_order": {"agree": 0, "disagree": 0, "too_close_to_tell": 1}}, "r²SCAN against HSE06": {"on_each_atom's_sign": {"agree": 2, "disagree": 0}, "on_each_pair's_order": {"agree": 0, "disagree": 0, "too_close_to_tell": 1}, "mean_difference": -0.035, "mean_absolute_difference_as_percent_of_the_mean_size": 5.1, "mean_absolute_difference_in_changes_between_atoms_as_percent_of_their_mean_size": null}, "PBEsol against HSE06": {"on_each_atom's_sign": {"agree": 2, "disagree": 0}, "on_each_pair's_order": {"agree": 0, "disagree": 0, "too_close_to_tell": 1}, "mean_difference": -0.05, "mean_absolute_difference_as_percent_of_the_mean_size": 7.2, "mean_absolute_difference_in_changes_between_atoms_as_percent_of_their_mean_size": null}}, "median minutes for one hole on 32 CPUs, with each functional starting from the last one's orbitals": {"PBEsol": 2.3, "r²SCAN": 3.1, "HSE06": 13.9}, "run_times": ["single points of the ground state in VASP, in PBEsol, then r²SCAN, then HSE06, 2 runs (251 atoms): 1,130 to 1,236 s each on 32 vCPUs (AMD EPYC, Intel Xeon).", "single points with a core hole in VASP, in PBEsol, then r²SCAN, then HSE06, 6 runs (251 atoms): 909 to 1,759 s each on 32 vCPUs (AMD EPYC)."]}